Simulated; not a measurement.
{"formula": "BaC2O4", "space_group": "P-1", "property": "electric field gradients and quadrupole couplings", "method": {"name": "r²SCAN", "program": "dft", "known_error": "In our tests on 74 crystals, 83 quadrupole couplings of various elements lay typically 10% from the measured ones, and within 25% four times in five, though small ones can be far off."}, "notes": ["The gradients are for atoms at rest. Vzz is the tensor's principal value of largest size. A coupling is the size of eQVzz/h, for the isotope's tabulated quadrupole moment Q (Stone, IAEA, INDC(NDS)-0833, 2021). A site's number counts its element's sites in the structure's order.", "The remaining notes are on the crystal's structure and ground state.", "The gap in r²SCAN is typically 20 to 30% too narrow, by our tests."], "values": {"sites": {"Ba": {"Vzz_1e21_V_per_m2": 9.9, "asymmetry": 0.24, "isotope": "137Ba", "quadrupole_coupling_size_MHz": 56.5, "highest_NQR_line_MHz": 28.5}, "C1": {"Vzz_1e21_V_per_m2": 3.82, "asymmetry": 0.25}, "C2": {"Vzz_1e21_V_per_m2": 3.8, "asymmetry": 0.23}, "O1": {"Vzz_1e21_V_per_m2": -13.1, "asymmetry": 0.41, "Vzz_axis": "at 90° to its shortest bond (to C)", "isotope": "17O", "quadrupole_coupling_size_MHz": 8.1, "highest_NQR_line_MHz": 2.35}, "O2": {"Vzz_1e21_V_per_m2": -13.3, "asymmetry": 0.44, "Vzz_axis": "at 90° to its shortest bond (to C)", "isotope": "17O", "quadrupole_coupling_size_MHz": 8.24, "highest_NQR_line_MHz": 2.39}, "O3": {"Vzz_1e21_V_per_m2": -13.9, "asymmetry": 0.36, "Vzz_axis": "at 90° to its shortest bond (to C)", "isotope": "17O", "quadrupole_coupling_size_MHz": 8.6, "highest_NQR_line_MHz": 2.52}, "O4": {"Vzz_1e21_V_per_m2": -12.8, "asymmetry": 0.48, "Vzz_axis": "at 89° to its shortest bond (to C)", "isotope": "17O", "quadrupole_coupling_size_MHz": 7.92, "highest_NQR_line_MHz": 2.28}}}, "structure": {"cell": {"a": 4.4, "b": 5.183, "c": 8.487, "alpha": 98.11, "beta": 92.24, "gamma": 93.36}, "sites": [["Ba", "2i", 0.1925, 0.9736, 0.2664], ["C", "2i", 0.3689, 0.4917, 0.56], ["C", "2i", 0.374, 0.3994, 0.021], ["O", "2i", 0.2312, 0.4611, 0.1443], ["O", "2i", 0.269, 0.2649, 0.5764], ["O", "2i", 0.2842, 0.7031, 0.6283], ["O", "2i", 0.3329, 0.1857, 0.9299]], "relaxed_in": "r²SCAN", "starting_structure": "a calculated one from the Open Quantum Materials Database"}, "ground_state": {"method": "r²SCAN", "program": "dft", "energy_above_hull_meV_per_atom": 77, "magnetic_order": "none"}, "notes_on_the_results": {"notes": ["By Löwdin's projections, O1's p orbital along the axis of Vzz holds 1.81 electrons, and the two across it 1.50 each on average; O2's p orbital along the axis of Vzz holds 1.81 electrons, and the two across it 1.50 each on average; O3's p orbital along the axis of Vzz holds 1.82 electrons, and the two across it 1.49 each on average. These counts move charge from anions to cations, so they compare only between sites with like neighbours, and to about 0.03 electron. In our tests such counts followed large changes of a gradient, but not always those of about 10%.", "The remaining notes are on the crystal's structure and ground state.", "The crystal's relaxation began in space group P-1 with 28 atoms in the primitive cell, and ended within 0.03 Å of a smaller cell in that group."]}, "run_times": {"this_property": ["r²SCAN single point with electric field gradients (14 atoms, 210 k-points): 8 s on 16 vCPUs (AMD EPYC).", "r²SCAN single point (14 atoms, 210 k-points): 10 s on 16 vCPUs (AMD EPYC).", "Together these used 4.8 vCPU-minutes."]}}